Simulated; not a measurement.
{"material": "amorphous Y₀.₉Si₀.₁O₁.₅₅ on 4H-SiC", "family": "amorphous insulators on GaN and silicon carbide", "design": {"channel": "4H-SiC", "host": "Y", "guest": "Si", "share": 0.1, "nitrogen": 0}, "what": "one periodic stack of partly crystallised Y₀.₉Si₀.₁O₁.₅₅ and 4H-SiC(0001), with two interfaces", "formula": "Y34C120H24O71Si124", "method": "Quenched from the melt with the learned potential PET-MAD, and partly relaxed in r²SCAN with the channel's inner planes held. The barriers use this stack's line-up, HSE06 edges for the channel, and dielectric-dependent PBE0 edges for the vibrating glass. The channel is two mirrored halves, whose backs are capped with hydrogen and face each other across a gap.", "check_against_measurements": {"summary": "Barriers for holes were compared with 18 photoemission values from three groups, mostly of simple oxides on GaN. A change of insulator within one group's values was 0.63 eV off, against 1.03 eV for predicting no change, but among the metal oxides alone it was hardly better than predicting no change. Barriers for electrons failed the same check (1.6 eV off, no better than no change), and oxynitrides, the interface's own dipole and the other properties are unchecked.", "properties": {"barrier for holes": {"bar": "missed, with an error in a change of 0.63 eV, where 0.5 was allowed and predicting no change gives 1.03", "least_change_taken_as_resolved": "0.65 eV"}}, "failed": {"barrier for electrons": "an error in a change of 1.63 eV, against a bar of 0.50 and 1.60 for predicting no change"}}, "known_limit": "Against 12 measured cases on GaN and SiC, ten of this method's conduction edges were within about 0.8 eV, as often high as low. MgO's was about 3 eV too low, and that of an oxide of Al and Ti 1.5 eV too high. So a change in the barrier for electrons between insulators was no better than predicting none.", "caveats": ["By our own rule, a cell is partly crystallised if its cations' strongest Bragg peak is over half a perfect crystal's. Glassy ones have 0.15 to 0.4 of it, and some lie between.", "The hybrid's gaps of these glasses can miss those of real films by about 2 eV either way. Silica's is 9.9 eV against a measured 8.9 (Afanas'ev and Stesmans, 2000), and MgO's barriers on GaN are 2.3 eV for holes and 0.1 for electrons, against a measured 1.2 and 2.8 (Supardan and colleagues, 2019)."], "quench_ps": 13.8, "partly_crystallised": true, "strongest_bragg_peak_of_the_cations": 0.554, "barriers_ev": {"electrons": 0.463, "holes": 2.426}, "r2scan_gap_at_one_k_point_ev": 2.775, "largest_force_left_ev_angstrom": 0.068, "structure_from_learned_potential": {"lattice_angstrom": [[9.228, 5.328, 0.0], [-9.228, 5.328, 0.0], [0.0, 0.0, 45.194]], "sites_fractional": [["Si", 0.002, 0.5019, 0.6037], ["Si", 0.1657, 0.8324, 0.6082], ["Si", 0.9984, 0.0012, 0.6076], ["Si", 0.1695, 0.3347, 0.607], ["Si", 0.3314, 0.6647, 0.6064], ["Si", 0.3291, 0.1631, 0.6068], ["Si", 0.5002, 0.5033, 0.6075], ["Si", 0.6694, 0.8351, 0.6072], ["Si", 0.5015, 0.0034, 0.6086], ["Si", 0.6675, 0.3347, 0.6048], ["Si", 0.8333, 0.6664, 0.6038], ["Si", 0.8323, 0.1707, 0.6063], ["C", 0.1672, 0.6686, 0.5921], ["C", 0.333, 0.9983, 0.5934], ["C", 0.1649, 0.1661, 0.5927], ["C", 0.3342, 0.5002, 0.5922], ["C", 0.5009, 0.8352, 0.5941], ["C", 0.4989, 0.3338, 0.5936], ["C", 0.6671, 0.6676, 0.5924], ["C", 0.8335, 0.0029, 0.5929], ["C", 0.6651, 0.1675, 0.5924], ["C", 0.8335, 0.5003, 0.5908], ["C", 0.0003, 0.8348, 0.5931], ["C", 0.0021, 0.3348, 0.5924], ["Si", 0.1671, 0.6675, 0.5505], ["Si", 0.3333, 0.9994, 0.5513], ["Si", 0.1661, 0.1664, 0.551], ["Si", 0.3334, 0.4998, 0.5508], ["Si", 0.5002, 0.834, 0.5515], ["Si", 0.4994, 0.3333, 0.551], ["Si", 0.6663, 0.6668, 0.5506], ["Si", 0.8334, 0.0005, 0.551], ["Si", 0.6658, 0.1662, 0.5506], ["Si", 0.8332, 0.4999, 0.5496], ["Si", 0.0005, 0.8342, 0.5509], ["Si", 0.0007, 0.3334, 0.5506], ["C", 0.1667, 0.5, 0.5368], ["C", 0.3333, 0.8333, 0.5368], ["C", 0.1667, 1.0, 0.5368], ["C", 0.3333, 0.3333, 0.5368], ["C", 0.5, 0.6667, 0.5368], ["C", 0.5, 0.1667, 0.5368], ["C", 0.6667, 0.5, 0.5368], ["C", 0.8333, 0.8333, 0.5368], ["C", 0.6667, 1.0, 0.5368], ["C", 0.8333, 0.3333, 0.5368], ["C", 0.0, 0.6667, 0.5368], ["C", 0.0, 0.1667, 0.5368], ["Si", 0.1667, 0.5, 0.4949], ["Si", 0.3333, 0.8333, 0.4949], ["Si", 0.1667, 1.0, 0.4949], ["Si", 0.3333, 0.3333, 0.4949], ["Si", 0.5, 0.6667, 0.4949], ["Si", 0.5, 0.1667, 0.4949], ["Si", 0.6667, 0.5, 0.4949], ["Si", 0.8333, 0.8333, 0.4949], ["Si", 0.6667, 1.0, 0.4949], ["Si", 0.8333, 0.3333, 0.4949], ["Si", 0.0, 0.6667, 0.4949], ["Si", 0.0, 0.1667, 0.4949], ["C", 0.1667, 0.6667, 0.481], ["C", 0.3333, 0.0, 0.481], ["C", 0.1667, 0.1667, 0.481], ["C", 0.3333, 0.5, 0.481], ["C", 0.5, 0.8333, 0.481], ["C", 0.5, 0.3333, 0.481], ["C", 0.6667, 0.6667, 0.481], ["C", 0.8333, 0.0, 0.481], ["C", 0.6667, 0.1667, 0.481], ["C", 0.8333, 0.5, 0.481], ["C", 0.0, 0.8333, 0.481], ["C", 0.0, 0.3333, 0.481], ["Si", 0.1667, 0.6667, 0.4392], ["Si", 0.3333, 0.0, 0.4392], ["Si", 0.1667, 0.1667, 0.4392], ["Si", 0.3333, 0.5, 0.4392], ["Si", 0.5, 0.8333, 0.4392], ["Si", 0.5, 0.3333, 0.4392], ["Si", 0.6667, 0.6667, 0.4392], ["Si", 0.8333, 0.0, 0.4392], ["Si", 0.6667, 0.1667, 0.4392], ["Si", 0.8333, 0.5, 0.4392], ["Si", 0.0, 0.8333, 0.4392], ["Si", 0.0, 0.3333, 0.4392], ["C", 1.0, 0.5, 0.4254], ["C", 0.1667, 0.8333, 0.4254], ["C", 0.0, 0.0, 0.4254], ["C", 0.1667, 0.3333, 0.4254], ["C", 0.3333, 0.6667, 0.4254], ["C", 0.3333, 0.1667, 0.4254], ["C", 0.5, 0.5, 0.4254], ["C", 0.6667, 0.8333, 0.4254], ["C", 0.5, 1.0, 0.4254], ["C", 0.6667, 0.3333, 0.4254], ["C", 0.8333, 0.6667, 0.4254], ["C", 0.8333, 0.1667, 0.4254], ["Si", 1.0, 0.5, 0.3835], ["Si", 0.1667, 0.8333, 0.3835], ["Si", 0.0, 0.0, 0.3835], ["Si", 0.1667, 0.3333, 0.3835], ["Si", 0.3333, 0.6667, 0.3835], ["Si", 0.3333, 0.1667, 0.3835], ["Si", 0.5, 0.5, 0.3835], ["Si", 0.6667, 0.8333, 0.3835], ["Si", 0.5, 1.0, 0.3835], ["Si", 0.6667, 0.3333, 0.3835], ["Si", 0.8333, 0.6667, 0.3835], ["Si", 0.8333, 0.1667, 0.3835], ["C", 0.1667, 0.6667, 0.3696], ["C", 0.3333, 0.0, 0.3696], ["C", 0.1667, 0.1667, 0.3696], ["C", 0.3333, 0.5, 0.3696], ["C", 0.5, 0.8333, 0.3696], ["C", 0.5, 0.3333, 0.3696], ["C", 0.6667, 0.6667, 0.3696], ["C", 0.8333, 0.0, 0.3696], ["C", 0.6667, 0.1667, 0.3696], ["C", 0.8333, 0.5, 0.3696], ["C", 0.0, 0.8333, 0.3696], ["C", 0.0, 0.3333, 0.3696], ["H", 0.1667, 0.6667, 0.3459], ["H", 0.3333, 0.0, 0.3459], ["H", 0.1667, 0.1667, 0.3459], ["H", 0.3333, 0.5, 0.3459], ["H", 0.5, 0.8333, 0.3459], ["H", 0.5, 0.3333, 0.3459], ["H", 0.6667, 0.6667, 0.3459], ["H", 0.8333, 0.0, 0.3459], ["H", 0.6667, 0.1667, 0.3459], ["H", 0.8333, 0.5, 0.3459], ["H", 0.0, 0.8333, 0.3459], ["H", 0.0, 0.3333, 0.3459], ["Si", 0.9971, 0.5, 0.9989], ["Si", 0.1669, 0.8336, 0.9992], ["Si", 0.011, 0.0062, 0.0017], ["Si", 0.1625, 0.3331, 0.0022], ["Si", 0.3369, 0.6669, 0.9973], ["Si", 0.3359, 0.1788, 0.0011], ["Si", 0.5061, 0.5067, 0.9986], ["Si", 0.6712, 0.8368, 0.9998], ["Si", 0.4924, 0.999, 0.0], ["Si", 0.664, 0.3307, 0.9993], ["Si", 0.8381, 0.6733, 0.001], ["Si", 0.8266, 0.1616, 0.0007], ["C", 0.1683, 0.666, 0.0121], ["C", 0.3295, 0.004, 0.0136], ["C", 0.1697, 0.1727, 0.016], ["C", 0.3354, 0.5017, 0.0128], ["C", 0.5004, 0.8341, 0.0127], ["C", 0.5045, 0.3404, 0.0139], ["C", 0.6691, 0.6702, 0.0139], ["C", 0.8378, 0.0013, 0.014], ["C", 0.6621, 0.1645, 0.0141], ["C", 0.8322, 0.5007, 0.013], ["C", 0.0042, 0.8358, 0.0148], ["C", 0.9944, 0.3332, 0.0139], ["Si", 0.1672, 0.6664, 0.0549], ["Si", 0.3323, 0.0006, 0.0555], ["Si", 0.1673, 0.1675, 0.0568], ["Si", 0.3343, 0.5009, 0.0552], ["Si", 0.4997, 0.8331, 0.0551], ["Si", 0.5011, 0.335, 0.0556], ["Si", 0.6667, 0.667, 0.0557], ["Si", 0.8339, 0.0, 0.0558], ["Si", 0.6656, 0.1663, 0.0557], ["Si", 0.8331, 0.4999, 0.0553], ["Si", 0.001, 0.8337, 0.0561], ["Si", 0.9986, 0.3335, 0.0558], ["C", 0.1667, 0.5, 0.0695], ["C", 0.3333, 0.8333, 0.0695], ["C", 0.1667, 1.0, 0.0695], ["C", 0.3333, 0.3333, 0.0695], ["C", 0.5, 0.6667, 0.0695], ["C", 0.5, 0.1667, 0.0695], ["C", 0.6667, 0.5, 0.0695], ["C", 0.8333, 0.8333, 0.0695], ["C", 0.6667, 1.0, 0.0695], ["C", 0.8333, 0.3333, 0.0695], ["C", 0.0, 0.6667, 0.0695], ["C", 0.0, 0.1667, 0.0695], ["Si", 0.1667, 0.5, 0.1114], ["Si", 0.3333, 0.8333, 0.1114], ["Si", 0.1667, 1.0, 0.1114], ["Si", 0.3333, 0.3333, 0.1114], ["Si", 0.5, 0.6667, 0.1114], ["Si", 0.5, 0.1667, 0.1114], ["Si", 0.6667, 0.5, 0.1114], ["Si", 0.8333, 0.8333, 0.1114], ["Si", 0.6667, 1.0, 0.1114], ["Si", 0.8333, 0.3333, 0.1114], ["Si", 0.0, 0.6667, 0.1114], ["Si", 0.0, 0.1667, 0.1114], ["C", 0.1667, 0.6667, 0.1254], ["C", 0.3333, 0.0, 0.1254], ["C", 0.1667, 0.1667, 0.1254], ["C", 0.3333, 0.5, 0.1254], ["C", 0.5, 0.8333, 0.1254], ["C", 0.5, 0.3333, 0.1254], ["C", 0.6667, 0.6667, 0.1254], ["C", 0.8333, 0.0, 0.1254], ["C", 0.6667, 0.1667, 0.1254], ["C", 0.8333, 0.5, 0.1254], ["C", 0.0, 0.8333, 0.1254], ["C", 0.0, 0.3333, 0.1254], ["Si", 0.1667, 0.6667, 0.1671], ["Si", 0.3333, 0.0, 0.1671], ["Si", 0.1667, 0.1667, 0.1671], ["Si", 0.3333, 0.5, 0.1671], ["Si", 0.5, 0.8333, 0.1671], ["Si", 0.5, 0.3333, 0.1671], ["Si", 0.6667, 0.6667, 0.1671], ["Si", 0.8333, 0.0, 0.1671], ["Si", 0.6667, 0.1667, 0.1671], ["Si", 0.8333, 0.5, 0.1671], ["Si", 0.0, 0.8333, 0.1671], ["Si", 0.0, 0.3333, 0.1671], ["C", 1.0, 0.5, 0.1809], ["C", 0.1667, 0.8333, 0.1809], ["C", 0.0, 0.0, 0.1809], ["C", 0.1667, 0.3333, 0.1809], ["C", 0.3333, 0.6667, 0.1809], ["C", 0.3333, 0.1667, 0.1809], ["C", 0.5, 0.5, 0.1809], ["C", 0.6667, 0.8333, 0.1809], ["C", 0.5, 1.0, 0.1809], ["C", 0.6667, 0.3333, 0.1809], ["C", 0.8333, 0.6667, 0.1809], ["C", 0.8333, 0.1667, 0.1809], ["Si", 1.0, 0.5, 0.2228], ["Si", 0.1667, 0.8333, 0.2228], ["Si", 0.0, 0.0, 0.2228], ["Si", 0.1667, 0.3333, 0.2228], ["Si", 0.3333, 0.6667, 0.2228], ["Si", 0.3333, 0.1667, 0.2228], ["Si", 0.5, 0.5, 0.2228], ["Si", 0.6667, 0.8333, 0.2228], ["Si", 0.5, 1.0, 0.2228], ["Si", 0.6667, 0.3333, 0.2228], ["Si", 0.8333, 0.6667, 0.2228], ["Si", 0.8333, 0.1667, 0.2228], ["C", 0.1667, 0.6667, 0.2368], ["C", 0.3333, 0.0, 0.2368], ["C", 0.1667, 0.1667, 0.2368], ["C", 0.3333, 0.5, 0.2368], ["C", 0.5, 0.8333, 0.2368], ["C", 0.5, 0.3333, 0.2368], ["C", 0.6667, 0.6667, 0.2368], ["C", 0.8333, 0.0, 0.2368], ["C", 0.6667, 0.1667, 0.2368], ["C", 0.8333, 0.5, 0.2368], ["C", 0.0, 0.8333, 0.2368], ["C", 0.0, 0.3333, 0.2368], ["H", 0.1667, 0.6667, 0.2605], ["H", 0.3333, 0.0, 0.2605], ["H", 0.1667, 0.1667, 0.2605], ["H", 0.3333, 0.5, 0.2605], ["H", 0.5, 0.8333, 0.2605], ["H", 0.5, 0.3333, 0.2605], ["H", 0.6667, 0.6667, 0.2605], ["H", 0.8333, 0.0, 0.2605], ["H", 0.6667, 0.1667, 0.2605], ["H", 0.8333, 0.5, 0.2605], ["H", 0.0, 0.8333, 0.2605], ["H", 0.0, 0.3333, 0.2605], ["Y", 0.1907, 0.3789, 0.7348], ["Y", 0.7141, 0.4515, 0.8027], ["O", 0.6738, 0.9331, 0.9055], ["O", 0.6586, 0.3206, 0.963], ["O", 0.1183, 0.9668, 0.7878], ["O", 0.6773, 0.8262, 0.6431], ["Y", 0.9134, 0.9473, 0.8076], ["O", 0.421, 0.6531, 0.8299], ["O", 0.2807, 0.2207, 0.903], ["O", 0.8082, 0.1457, 0.9646], ["Si", 0.7062, 0.1176, 0.8301], ["O", 0.1612, 0.8275, 0.6442], ["O", 0.8537, 0.4993, 0.6894], ["Y", 0.2995, 0.2047, 0.8011], ["O", 0.951, 0.1137, 0.9035], ["Y", 0.4802, 0.3589, 0.8699], ["O", 0.3349, 0.1514, 0.8488], ["O", 0.5349, 0.0114, 0.8347], ["O", 0.7818, 0.2884, 0.8232], ["Y", 0.5101, 0.8446, 0.7983], ["Y", 0.8455, 0.8106, 0.6747], ["O", 0.4686, 0.4351, 0.8236], ["Y", 0.5433, 0.7088, 0.9272], ["Y", 0.5084, 0.2469, 0.7409], ["Y", 0.3502, 0.954, 0.8643], ["O", 0.7405, 0.6827, 0.9108], ["O", 0.4394, 0.521, 0.8951], ["Y", 0.9065, 0.4471, 0.7374], ["O", 0.8627, 0.9333, 0.7608], ["O", 0.1689, 0.8278, 0.9625], ["O", 0.7843, 0.1327, 0.8629], ["O", 0.0632, 0.9161, 0.9059], ["O", 0.2968, 0.2486, 0.7534], ["Y", 0.6848, 0.1888, 0.6791], ["O", 0.5465, 0.9025, 0.7526], ["O", 0.3389, 0.2087, 0.9653], ["O", 0.5191, 0.2453, 0.7893], ["O", 0.3442, 0.6628, 0.9602], ["Si", 0.4275, 0.543, 0.8053], ["O", 0.9653, 0.5993, 0.9002], ["O", 0.3252, 0.7631, 0.8927], ["O", 0.9459, 0.8143, 0.7161], ["O", 0.4685, 0.9939, 0.9643], ["Y", 0.8844, 0.8853, 0.9357], ["Y", 0.3191, 0.8128, 0.7398], ["O", 0.1174, 0.8525, 0.8503], ["Y", 0.167, 0.6653, 0.9301], ["O", 0.7987, 0.3095, 0.913], ["Y", 0.7703, 0.0704, 0.7435], ["Y", 0.2593, 0.0324, 0.9351], ["O", 0.7164, 0.4661, 0.861], ["O", 0.08, 0.4852, 0.846], ["O", 0.1516, 0.1842, 0.7031], ["Y", 0.0833, 0.7519, 0.8052], ["Y", 0.3606, 0.3337, 0.6734], ["O", 0.514, 0.5212, 0.9617], ["Y", 0.0322, 0.3602, 0.8045], ["Si", 0.8086, 0.0178, 0.8828], ["O", 0.8341, 0.6446, 0.6415], ["Y", 0.1575, 0.5688, 0.6803], ["O", 0.7517, 0.0358, 0.8058], ["Y", 0.2814, 0.5686, 0.87], ["Y", 0.4978, 0.7219, 0.6753], ["O", 0.6526, 0.6962, 0.7017], ["Y", 0.3172, 0.3777, 0.9355], ["Y", 0.8769, 0.3994, 0.8699], ["O", 0.3182, 0.155, 0.6425], ["O", 0.951, 0.5199, 0.7879], ["O", 0.9889, 0.496, 0.9617], ["O", 0.6983, 0.3585, 0.6418], ["O", 0.2945, 0.7991, 0.79], ["O", 0.4433, 0.0832, 0.9038], ["O", 0.9747, 0.2813, 0.7593], ["O", 0.5498, 0.6508, 0.7818], ["O", 0.6826, 0.8379, 0.9635], ["Y", 0.1192, 0.0826, 0.8701], ["O", 0.2953, 0.9943, 0.7264], ["O", 0.8546, 0.7106, 0.8176], ["Y", 0.9772, 0.2975, 0.9355], ["O", 0.7747, 0.0372, 0.6962], ["O", 0.319, 0.652, 0.642], ["O", 0.1448, 0.3222, 0.9664], ["O", 0.1631, 0.4627, 0.9119], ["Y", 0.8859, 0.7198, 0.8702], ["Y", 0.3231, 0.9873, 0.6747], ["O", 0.5115, 0.0222, 0.6452], ["O", 0.2668, 0.4421, 0.7904], ["O", 0.0041, 0.3537, 0.6993], ["O", 0.5002, 0.5103, 0.6435], ["O", 0.1465, 0.5893, 0.7314], ["O", 0.489, 0.225, 0.6909], ["O", 0.8517, 0.6895, 0.965], ["O", 0.8533, 0.9222, 0.8616], ["O", 0.7103, 0.4872, 0.7534], ["O", 0.1712, 0.3319, 0.6432], ["Si", 0.8418, 0.5043, 0.6548], ["O", 0.0437, 0.0161, 0.9663], ["Y", 0.9866, 0.1758, 0.6729], ["Y", 0.7873, 0.5128, 0.9344], ["Y", 0.1069, 0.0141, 0.7384], ["O", 0.7036, 0.2281, 0.7288], ["O", 0.3266, 0.5072, 0.6967], ["O", 0.3536, 0.8032, 0.6921], ["O", 0.8293, 0.1861, 0.6419], ["Y", 0.6218, 0.1114, 0.9317], ["Y", 0.7341, 0.7024, 0.7441], ["O", 0.9871, 0.5086, 0.6407], ["O", 0.9871, 0.9953, 0.6439], ["O", 0.0769, 0.1681, 0.8258]]}, "structure_after_r2scan": {"lattice_angstrom": [[9.228, 5.328, 0.0], [-9.228, 5.328, 0.0], [0.0, 0.0, 45.194]], "sites_fractional": [["Si", 0.001, 0.5014, 0.6038], ["Si", 0.1654, 0.8314, 0.6078], ["Si", 0.9981, 0.9994, 0.6072], ["Si", 0.1693, 0.334, 0.6068], ["Si", 0.3302, 0.663, 0.6063], ["Si", 0.3287, 0.1618, 0.6065], ["Si", 0.499, 0.5019, 0.6072], ["Si", 0.6679, 0.8336, 0.6073], ["Si", 0.5011, 0.0031, 0.6083], ["Si", 0.6665, 0.3347, 0.6039], ["Si", 0.8331, 0.6667, 0.6042], ["Si", 0.8312, 0.1687, 0.6067], ["C", 0.1663, 0.6672, 0.5921], ["C", 0.3329, 0.9978, 0.5932], ["C", 0.1647, 0.1653, 0.5926], ["C", 0.3336, 0.4995, 0.592], ["C", 0.4998, 0.8342, 0.5942], ["C", 0.4979, 0.3329, 0.5933], ["C", 0.6667, 0.6667, 0.5926], ["C", 0.8324, 0.0016, 0.5931], ["C", 0.6654, 0.1674, 0.5924], ["C", 0.8335, 0.5008, 0.5909], ["C", 0.9998, 0.8335, 0.593], ["C", 0.0009, 0.3339, 0.5929], ["Si", 0.167, 0.6671, 0.5506], ["Si", 0.3332, 0.9991, 0.5512], ["Si", 0.166, 0.1663, 0.551], ["Si", 0.3333, 0.4996, 0.5507], ["Si", 0.5, 0.8338, 0.5515], ["Si", 0.499, 0.3331, 0.5509], ["Si", 0.6664, 0.6667, 0.5507], ["Si", 0.8331, 0.0003, 0.5512], ["Si", 0.6659, 0.166, 0.5506], ["Si", 0.8334, 0.5003, 0.5496], ["Si", 0.0003, 0.8338, 0.5509], ["Si", 0.0005, 0.3332, 0.5508], ["C", 0.1667, 0.5, 0.5368], ["C", 0.3333, 0.8333, 0.5368], ["C", 0.1667, 1.0, 0.5368], ["C", 0.3333, 0.3333, 0.5368], ["C", 0.5, 0.6667, 0.5368], ["C", 0.5, 0.1667, 0.5368], ["C", 0.6667, 0.5, 0.5368], ["C", 0.8333, 0.8333, 0.5368], ["C", 0.6667, 1.0, 0.5368], ["C", 0.8333, 0.3333, 0.5368], ["C", 0.0, 0.6667, 0.5368], ["C", 0.0, 0.1667, 0.5368], ["Si", 0.1667, 0.5, 0.4949], ["Si", 0.3333, 0.8333, 0.4949], ["Si", 0.1667, 1.0, 0.4949], ["Si", 0.3333, 0.3333, 0.4949], ["Si", 0.5, 0.6667, 0.4949], ["Si", 0.5, 0.1667, 0.4949], ["Si", 0.6667, 0.5, 0.4949], ["Si", 0.8333, 0.8333, 0.4949], ["Si", 0.6667, 1.0, 0.4949], ["Si", 0.8333, 0.3333, 0.4949], ["Si", 0.0, 0.6667, 0.4949], ["Si", 0.0, 0.1667, 0.4949], ["C", 0.1667, 0.6667, 0.481], ["C", 0.3333, 0.0, 0.481], ["C", 0.1667, 0.1667, 0.481], ["C", 0.3333, 0.5, 0.481], ["C", 0.5, 0.8333, 0.481], ["C", 0.5, 0.3333, 0.481], ["C", 0.6667, 0.6667, 0.481], ["C", 0.8333, 0.0, 0.481], ["C", 0.6667, 0.1667, 0.481], ["C", 0.8333, 0.5, 0.481], ["C", 0.0, 0.8333, 0.481], ["C", 0.0, 0.3333, 0.481], ["Si", 0.1667, 0.6667, 0.4392], ["Si", 0.3333, 0.0, 0.4392], ["Si", 0.1667, 0.1667, 0.4392], ["Si", 0.3333, 0.5, 0.4392], ["Si", 0.5, 0.8333, 0.4392], ["Si", 0.5, 0.3333, 0.4392], ["Si", 0.6667, 0.6667, 0.4392], ["Si", 0.8333, 0.0, 0.4392], ["Si", 0.6667, 0.1667, 0.4392], ["Si", 0.8333, 0.5, 0.4392], ["Si", 0.0, 0.8333, 0.4392], ["Si", 0.0, 0.3333, 0.4392], ["C", 1.0, 0.5, 0.4254], ["C", 0.1667, 0.8333, 0.4254], ["C", 0.0, 0.0, 0.4254], ["C", 0.1667, 0.3333, 0.4254], ["C", 0.3333, 0.6667, 0.4254], ["C", 0.3333, 0.1667, 0.4254], ["C", 0.5, 0.5, 0.4254], ["C", 0.6667, 0.8333, 0.4254], ["C", 0.5, 1.0, 0.4254], ["C", 0.6667, 0.3333, 0.4254], ["C", 0.8333, 0.6667, 0.4254], ["C", 0.8333, 0.1667, 0.4254], ["Si", 1.0, 0.5, 0.3835], ["Si", 0.1667, 0.8333, 0.3835], ["Si", 0.0, 0.0, 0.3835], ["Si", 0.1667, 0.3333, 0.3835], ["Si", 0.3333, 0.6667, 0.3835], ["Si", 0.3333, 0.1667, 0.3835], ["Si", 0.5, 0.5, 0.3835], ["Si", 0.6667, 0.8333, 0.3835], ["Si", 0.5, 1.0, 0.3835], ["Si", 0.6667, 0.3333, 0.3835], ["Si", 0.8333, 0.6667, 0.3835], ["Si", 0.8333, 0.1667, 0.3835], ["C", 0.1667, 0.6667, 0.3696], ["C", 0.3333, 0.0, 0.3696], ["C", 0.1667, 0.1667, 0.3696], ["C", 0.3333, 0.5, 0.3696], ["C", 0.5, 0.8333, 0.3696], ["C", 0.5, 0.3333, 0.3696], ["C", 0.6667, 0.6667, 0.3696], ["C", 0.8333, 0.0, 0.3696], ["C", 0.6667, 0.1667, 0.3696], ["C", 0.8333, 0.5, 0.3696], ["C", 0.0, 0.8333, 0.3696], ["C", 0.0, 0.3333, 0.3696], ["H", 0.1667, 0.6667, 0.3459], ["H", 0.3333, 0.0, 0.3459], ["H", 0.1667, 0.1667, 0.3459], ["H", 0.3333, 0.5, 0.3459], ["H", 0.5, 0.8333, 0.3459], ["H", 0.5, 0.3333, 0.3459], ["H", 0.6667, 0.6667, 0.3459], ["H", 0.8333, 0.0, 0.3459], ["H", 0.6667, 0.1667, 0.3459], ["H", 0.8333, 0.5, 0.3459], ["H", 0.0, 0.8333, 0.3459], ["H", 0.0, 0.3333, 0.3459], ["Si", 0.9971, 0.4967, 0.9989], ["Si", 0.1656, 0.8306, 0.999], ["Si", 0.0086, 0.0047, 0.0016], ["Si", 0.1633, 0.3314, 0.0025], ["Si", 0.3374, 0.6654, 0.9973], ["Si", 0.3344, 0.1746, 0.0011], ["Si", 0.5044, 0.503, 0.9991], ["Si", 0.6724, 0.8348, 0.9993], ["Si", 0.4924, 0.9981, 0.9997], ["Si", 0.663, 0.328, 0.9992], ["Si", 0.8371, 0.6691, 0.001], ["Si", 0.8259, 0.1593, 0.001], ["C", 0.168, 0.6639, 0.012], ["C", 0.3289, 0.001, 0.0135], ["C", 0.169, 0.1701, 0.016], ["C", 0.3351, 0.5003, 0.0131], ["C", 0.5014, 0.8334, 0.0121], ["C", 0.5031, 0.3369, 0.0139], ["C", 0.6686, 0.6677, 0.0137], ["C", 0.8364, 0.9992, 0.0142], ["C", 0.6616, 0.1628, 0.0141], ["C", 0.8321, 0.4979, 0.013], ["C", 0.0029, 0.8338, 0.0144], ["C", 0.9947, 0.3308, 0.0139], ["Si", 0.167, 0.6659, 0.0548], ["Si", 0.3321, 0.0001, 0.0555], ["Si", 0.1672, 0.1671, 0.0567], ["Si", 0.3342, 0.5006, 0.0553], ["Si", 0.5002, 0.8331, 0.0549], ["Si", 0.5008, 0.3344, 0.0556], ["Si", 0.6667, 0.6666, 0.0555], ["Si", 0.8336, 0.9995, 0.0558], ["Si", 0.6653, 0.1659, 0.0557], ["Si", 0.833, 0.4992, 0.0553], ["Si", 0.0008, 0.8334, 0.0559], ["Si", 0.9985, 0.333, 0.0558], ["C", 0.1667, 0.5, 0.0695], ["C", 0.3333, 0.8333, 0.0695], ["C", 0.1667, 1.0, 0.0695], ["C", 0.3333, 0.3333, 0.0695], ["C", 0.5, 0.6667, 0.0695], ["C", 0.5, 0.1667, 0.0695], ["C", 0.6667, 0.5, 0.0695], ["C", 0.8333, 0.8333, 0.0695], ["C", 0.6667, 1.0, 0.0695], ["C", 0.8333, 0.3333, 0.0695], ["C", 0.0, 0.6667, 0.0695], ["C", 0.0, 0.1667, 0.0695], ["Si", 0.1667, 0.5, 0.1114], ["Si", 0.3333, 0.8333, 0.1114], ["Si", 0.1667, 1.0, 0.1114], ["Si", 0.3333, 0.3333, 0.1114], ["Si", 0.5, 0.6667, 0.1114], ["Si", 0.5, 0.1667, 0.1114], ["Si", 0.6667, 0.5, 0.1114], ["Si", 0.8333, 0.8333, 0.1114], ["Si", 0.6667, 1.0, 0.1114], ["Si", 0.8333, 0.3333, 0.1114], ["Si", 0.0, 0.6667, 0.1114], ["Si", 0.0, 0.1667, 0.1114], ["C", 0.1667, 0.6667, 0.1254], ["C", 0.3333, 0.0, 0.1254], ["C", 0.1667, 0.1667, 0.1254], ["C", 0.3333, 0.5, 0.1254], ["C", 0.5, 0.8333, 0.1254], ["C", 0.5, 0.3333, 0.1254], ["C", 0.6667, 0.6667, 0.1254], ["C", 0.8333, 0.0, 0.1254], ["C", 0.6667, 0.1667, 0.1254], ["C", 0.8333, 0.5, 0.1254], ["C", 0.0, 0.8333, 0.1254], ["C", 0.0, 0.3333, 0.1254], ["Si", 0.1667, 0.6667, 0.1671], ["Si", 0.3333, 0.0, 0.1671], ["Si", 0.1667, 0.1667, 0.1671], ["Si", 0.3333, 0.5, 0.1671], ["Si", 0.5, 0.8333, 0.1671], ["Si", 0.5, 0.3333, 0.1671], ["Si", 0.6667, 0.6667, 0.1671], ["Si", 0.8333, 0.0, 0.1671], ["Si", 0.6667, 0.1667, 0.1671], ["Si", 0.8333, 0.5, 0.1671], ["Si", 0.0, 0.8333, 0.1671], ["Si", 0.0, 0.3333, 0.1671], ["C", 1.0, 0.5, 0.1809], ["C", 0.1667, 0.8333, 0.1809], ["C", 0.0, 0.0, 0.1809], ["C", 0.1667, 0.3333, 0.1809], ["C", 0.3333, 0.6667, 0.1809], ["C", 0.3333, 0.1667, 0.1809], ["C", 0.5, 0.5, 0.1809], ["C", 0.6667, 0.8333, 0.1809], ["C", 0.5, 1.0, 0.1809], ["C", 0.6667, 0.3333, 0.1809], ["C", 0.8333, 0.6667, 0.1809], ["C", 0.8333, 0.1667, 0.1809], ["Si", 1.0, 0.5, 0.2228], ["Si", 0.1667, 0.8333, 0.2228], ["Si", 0.0, 0.0, 0.2228], ["Si", 0.1667, 0.3333, 0.2228], ["Si", 0.3333, 0.6667, 0.2228], ["Si", 0.3333, 0.1667, 0.2228], ["Si", 0.5, 0.5, 0.2228], ["Si", 0.6667, 0.8333, 0.2228], ["Si", 0.5, 1.0, 0.2228], ["Si", 0.6667, 0.3333, 0.2228], ["Si", 0.8333, 0.6667, 0.2228], ["Si", 0.8333, 0.1667, 0.2228], ["C", 0.1667, 0.6667, 0.2368], ["C", 0.3333, 0.0, 0.2368], ["C", 0.1667, 0.1667, 0.2368], ["C", 0.3333, 0.5, 0.2368], ["C", 0.5, 0.8333, 0.2368], ["C", 0.5, 0.3333, 0.2368], ["C", 0.6667, 0.6667, 0.2368], ["C", 0.8333, 0.0, 0.2368], ["C", 0.6667, 0.1667, 0.2368], ["C", 0.8333, 0.5, 0.2368], ["C", 0.0, 0.8333, 0.2368], ["C", 0.0, 0.3333, 0.2368], ["H", 0.1667, 0.6667, 0.2605], ["H", 0.3333, 0.0, 0.2605], ["H", 0.1667, 0.1667, 0.2605], ["H", 0.3333, 0.5, 0.2605], ["H", 0.5, 0.8333, 0.2605], ["H", 0.5, 0.3333, 0.2605], ["H", 0.6667, 0.6667, 0.2605], ["H", 0.8333, 0.0, 0.2605], ["H", 0.6667, 0.1667, 0.2605], ["H", 0.8333, 0.5, 0.2605], ["H", 0.0, 0.8333, 0.2605], ["H", 0.0, 0.3333, 0.2605], ["Y", 0.1903, 0.3623, 0.7348], ["Y", 0.7164, 0.4337, 0.8026], ["O", 0.6721, 0.9142, 0.9045], ["O", 0.6579, 0.3163, 0.963], ["O", 0.1184, 0.948, 0.7866], ["O", 0.6727, 0.8238, 0.6433], ["Y", 0.9136, 0.926, 0.8073], ["O", 0.414, 0.6356, 0.829], ["O", 0.2829, 0.2071, 0.9028], ["O", 0.8068, 0.1419, 0.965], ["Si", 0.7063, 0.097, 0.8299], ["O", 0.1627, 0.8256, 0.6437], ["O", 0.8355, 0.4721, 0.689], ["Y", 0.2968, 0.1832, 0.8012], ["O", 0.9509, 0.0962, 0.9037], ["Y", 0.4804, 0.341, 0.87], ["O", 0.3334, 0.1315, 0.8489], ["O", 0.5348, 0.9917, 0.8343], ["O", 0.7803, 0.2675, 0.8228], ["Y", 0.5101, 0.8255, 0.7973], ["Y", 0.8434, 0.82, 0.6765], ["O", 0.4544, 0.4121, 0.8244], ["Y", 0.5481, 0.6934, 0.9279], ["Y", 0.5058, 0.228, 0.741], ["Y", 0.3499, 0.9366, 0.8638], ["O", 0.7433, 0.6655, 0.9103], ["O", 0.4406, 0.5051, 0.895], ["Y", 0.9048, 0.4263, 0.7372], ["O", 0.8622, 0.9119, 0.7609], ["O", 0.1665, 0.8227, 0.9623], ["O", 0.7865, 0.1132, 0.8624], ["O", 0.076, 0.9022, 0.9057], ["O", 0.2947, 0.2312, 0.7536], ["Y", 0.6834, 0.2022, 0.6775], ["O", 0.5478, 0.8823, 0.7514], ["O", 0.3367, 0.1997, 0.9651], ["O", 0.5182, 0.2288, 0.7893], ["O", 0.3465, 0.6619, 0.9602], ["Si", 0.4213, 0.5232, 0.8052], ["O", 0.9658, 0.5813, 0.8991], ["O", 0.3224, 0.7484, 0.8924], ["O", 0.9469, 0.7951, 0.7159], ["O", 0.4677, 0.9955, 0.9638], ["Y", 0.8945, 0.8679, 0.9355], ["Y", 0.32, 0.8004, 0.7388], ["O", 0.116, 0.8314, 0.8488], ["Y", 0.1687, 0.6553, 0.9304], ["O", 0.7992, 0.2929, 0.913], ["Y", 0.7728, 0.0477, 0.7419], ["Y", 0.2754, 0.0262, 0.9351], ["O", 0.7177, 0.4493, 0.8594], ["O", 0.0797, 0.4547, 0.8467], ["O", 0.1574, 0.176, 0.7025], ["Y", 0.0839, 0.7338, 0.8039], ["Y", 0.3639, 0.3275, 0.6731], ["O", 0.51, 0.5138, 0.9621], ["Y", 0.0302, 0.3383, 0.8043], ["Si", 0.81, 0.999, 0.8827], ["O", 0.8344, 0.6469, 0.6424], ["Y", 0.1569, 0.5574, 0.68], ["O", 0.7519, 0.0148, 0.8057], ["Y", 0.2827, 0.5532, 0.8705], ["Y", 0.4942, 0.7038, 0.6746], ["O", 0.6473, 0.6739, 0.7015], ["Y", 0.3169, 0.3646, 0.9356], ["Y", 0.8767, 0.3801, 0.8697], ["O", 0.3194, 0.1518, 0.6424], ["O", 0.9511, 0.4985, 0.7881], ["O", 0.989, 0.4884, 0.9615], ["O", 0.6945, 0.3602, 0.641], ["O", 0.2967, 0.786, 0.7889], ["O", 0.4519, 0.0725, 0.9025], ["O", 0.9724, 0.2616, 0.7586], ["O", 0.5484, 0.628, 0.7821], ["O", 0.6883, 0.8346, 0.9629], ["Y", 0.1202, 0.066, 0.8703], ["O", 0.2974, 0.9839, 0.7258], ["O", 0.8543, 0.6905, 0.8163], ["Y", 0.9791, 0.2837, 0.9358], ["O", 0.8123, 0.9994, 0.6978], ["O", 0.3164, 0.6467, 0.6418], ["O", 0.1498, 0.3233, 0.9666], ["O", 0.1649, 0.451, 0.9123], ["Y", 0.8857, 0.6988, 0.8695], ["Y", 0.3224, 0.9781, 0.674], ["O", 0.5117, 0.0242, 0.6449], ["O", 0.2628, 0.4269, 0.789], ["O", 0.0003, 0.3413, 0.6994], ["O", 0.4972, 0.5069, 0.6433], ["O", 0.141, 0.5794, 0.7307], ["O", 0.4898, 0.2209, 0.691], ["O", 0.8511, 0.6785, 0.9649], ["O", 0.8566, 0.9039, 0.8618], ["O", 0.7107, 0.4656, 0.7531], ["O", 0.1728, 0.3315, 0.6431], ["Si", 0.8384, 0.5043, 0.6548], ["O", 0.0354, 0.0167, 0.966], ["Y", 0.9926, 0.1719, 0.6719], ["Y", 0.7936, 0.4991, 0.9348], ["Y", 0.1049, 0.9994, 0.7376], ["O", 0.6992, 0.2024, 0.7267], ["O", 0.3216, 0.4946, 0.6968], ["O", 0.3543, 0.7925, 0.6915], ["O", 0.8263, 0.1795, 0.6427], ["Y", 0.6265, 0.0896, 0.9309], ["Y", 0.7348, 0.6813, 0.7433], ["O", 0.9844, 0.5081, 0.6412], ["O", 0.988, 0.9921, 0.6433], ["O", 0.0789, 0.1478, 0.825]]}, "definitions": "The barrier for holes is the channel's valence edge less the insulator's, and that for electrons is the insulator's conduction edge less the channel's. By our own rule, the glass's valence edge passes over one filled level for every 20 anions, which in oxides usually puts it 0.2 to 0.7 eV under the highest, and with nitrogen can put it further. Its conduction edge passes over up to as many empty levels that are spread over fewer than ten atoms.", "run_times": ["r²SCAN and HSE06 on the channel's crystal (8 atoms): 8 s on 16 vCPUs (Intel Xeon).", "melt, quench and vibrations of the glass with PET-MAD, 6 runs (102 atoms): 940 to 2,115 s each on 4 vCPUs (AMD EPYC, Intel Xeon).", "r²SCAN relaxation of the glass in the DFT code, 6 runs (102 atoms): 167 to 469 s each on 16 vCPUs (AMD EPYC, Intel Xeon).", "levels of the glass in the DFT code, once with HSE06 and twice with dielectric-dependent PBE0, 6 runs (102 atoms): 212 to 444 s each on 16 vCPUs (AMD EPYC, Intel Xeon).", "melt and quench of the insulator on the channel with PET-MAD, 10 runs (277 atoms): 770 to 5,447 s each on 16 vCPUs (AMD EPYC, Intel Xeon).", "r²SCAN relaxation of the stack in the DFT code, 10 runs (373 atoms): 178 to 652 s each on 16 vCPUs (AMD EPYC, Intel Xeon)."]}